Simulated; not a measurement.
{"formula": "Pd4Si", "space_group": "Fdd2", "property": "orbital make-up of the electronic states", "method": {"name": "r²SCAN, with Löwdin's projections of the states", "program": "our DFT code", "known_error": "In our tests on 61 crystals, our DFT code and VASP agreed within 0.05 eV on a centre and 1 point on a share nine times in ten, but another choice of orbitals often changes a share by 10 to 60% of itself, and typically moves a centre by 0.1 eV, or by 0.3 for an early metal's d and 0.7 for a metal's p."}, "notes": ["Our DFT code projects the states on free atoms' orbitals, made orthogonal by Löwdin's method, and our own script averages over energy, so counts and shares are approximate.", "A shell's centre is the mean energy of the middle 80% of its filled states, over all its element's atoms, and its marks are the means around their 10% and 90% points. Its count includes its share of the bonds, so a formally empty shell has one too.", "Energies are from the Fermi level, and states are counted down to −12 eV, or −17 for Si 3p. A shell may have gaps between its marks, so its centre is a mean and needn't be a level. Weight in a distant band can pull a mark far out, and the centre too.", "Densities of states are of both spins, and are converged to about 5%, except beside narrow peaks and in dips. Those at the Fermi level are averaged over about 0.1 eV, so beside a steep edge they take in its tail.", "The rest of the states lies in shells that aren't named, such as most elements' outer s, or in no orbital, as between the atoms. Most metals' empty p shells aren't projected on, so their neighbours' counts and shares take in part of that weight."], "caution": "The crystal's structure or ground state is in some doubt; see the notes after the results.", "values": {"filled_shells": {"Pd 4d": {"electrons_per_atom": 9.3, "centre_eV": -2.9, "lower_mark_eV": -5.0, "upper_mark_eV": -1.0}, "Si 3p": {"electrons_per_atom": 2.5, "centre_eV": -4.76, "lower_mark_eV": -6.1, "upper_mark_eV": -1.6}}, "states_at_the_fermi_level_per_eV_per_atom": 0.45, "mean_states_per_eV_per_atom_in_ranges_from_the_fermi_level": {"−1.5 to 0 eV": 1.08, "−0.3 to 0 eV": 0.45, "0 to 0.3 eV": 0.37, "0 to 1.5 eV": 0.32}, "shares_at_the_fermi_level_percent": {"Pd 4d": 56, "Si 3p": 15, "the rest": 29}, "states_at_the_fermi_level_per_eV_per_atom_of_its_element": {"Pd 4d": 0.32, "Si 3p": 0.34}}, "structure": {"cell": {"a": 9.591, "b": 10.542, "c": 6.023}, "sites": [["Pd", "16b", 0.0696, 0.1157, 0], ["Pd", "16b", 0.1171, 0.1882, 0.5657], ["Si", "8a", 0, 0, 0.65]], "relaxed_in": "r²SCAN", "starting_structure": "a calculated one from the Alexandria database"}, "ground_state": {"method": "r²SCAN", "program": "our DFT code", "energy_above_hull_meV_per_atom": 83, "magnetic_order": "none"}, "notes_on_the_results": {"notes": ["Within 1.5 eV of the Fermi level the density of states, per eV and atom and averaged over about 0.1 eV, is highest (1.72) at −1.25 eV. Within 1.5 eV of the Fermi level it is lowest (0.29) at +0.80 eV.", "The remaining notes are on the crystal's structure and ground state.", "Another structure of this formula, one from Alexandria in space group Cmmm, lies 63 meV per atom below the crystal."]}, "run_times": {"this_property": ["Our DFT code, r²SCAN single point with density of states (10 atoms, 8×8×8 k-mesh, 14×14×14 k-mesh for the density of states): 70 s on 16 vCPUs (AMD EPYC)."]}}